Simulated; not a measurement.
{"property": "formation energy and charge levels of a defect in a 2D semiconductor or insulator", "host": "monolayer MoSi₂N₄ (MoSi₂N₄ type (α₁))", "formula": "MoSi2N4", "defect": "Sn on a site of Si", "symbol": "Sn_Si", "series": ["Atoms on a site of Si, in monolayer MoSi₂N₄, with what is put in changing", "Monolayers with Sn on the site of a cation, with the host changing"], "method": "Plane-wave PAW DFT in our DFT code, on a free-standing monolayer that repeats only in its plane, with no symmetry and no vibrations. r²SCAN+rVV10 made 85 rough relaxations in a cell of 112 sites at one k-point, from different sites, remade bonds, random moves and net spins, and from the lowest neutral shapes among 120 relaxations in the learned potential PET-MAD and in another. r²SCAN+rVV10 relaxed the lowest few at each charge in the main cell of 252 sites at Γ, and HSE06, which has no dispersion here, relaxed the lowest few of those, and each charge's shape at the next. r²SCAN+rVV10 also tried HSE06's lowest. rev-vdW-DF2 relaxed only r²SCAN+rVV10's lowest, or failing that HSE06's. Each of these three functionals has its own lattice, which is held. Forces were brought under 0.025 eV/Å. The charges from −2 to +2 were tried. The screened hybrid is a single point on HSE06's structure. It is r²SCAN with a share of exact exchange that follows the sheet's calculated screening, from 10% at short range to 100% at long range. Spin–orbit coupling is only in the values that name it, which are single points with any moment along the normal. Each listed charge's lowest state in the main cell was tested by our DFT code's search for lower electronic states. A charged cell is corrected to a lone defect by our own form of the dielectric-slab correction (after Komsa and others, Phys. Rev. X 4, 031044), with r²SCAN+rVV10's static polarisabilities and the far atoms' potentials.", "lab_check_and_known_error": "This kind missed its lab check for levels, sites and ionisation energies, and passed it for the type of doping. The levels were measured by tunnelling in Mo and W dichalcogenides on substrates, while these sheets are free, and are themselves uncertain by 0.1 to 0.35 eV. With spin–orbit shifts added, HSE06's one-electron levels missed 21 measured depths by 0.30 eV on average (14% of the gap, against a mark of 10%), mostly by being shallower, and ordered 87% of clearly different pairs rightly. Its charge transition levels missed 12 by 0.29 eV (15%), the screened hybrid's by 0.27 (14%), and both ordered only 55% rightly. HSE06 had the measured type of doping in 24 of 26 cases, and the site, shape or spin in 10 of 14, some of them measured on thicker crystals, and two hosts' ionisation energies missed by 3% on average. Before doubtful measurements were set aside those were 25 of 29, 10 of 15 and, for three hosts, 6%. No formation energy was checked against a measurement. In r²SCAN+rVV10, and mostly in Mo and W dichalcogenides, a cell about twice as large moved formation energies and levels by 0.02 eV on average (under 1% of the mean energy or gap), though a shallow carrier's can move by 0.2. In that functional VASP repeated 49 formation energies to 0.02 eV on average (0.7% of their mean size), and 99 levels to under 0.01 eV (0.3% of the gap). In 59 cases from across this kind, a search with three times the starts found an HSE06 state that was over 0.1 eV lower (4% of a typical gap) at 10 of 195 charges, by up to 0.85 eV, though at none in a Mo or W dichalcogenide.", "definitions": "A defect counts as named while its guests stay near their sites and no other atom leaves its own by most of a bond. Other defects of the same atoms, such as swaps, weren't searched in full. Charge transition levels are thermodynamic, between the lowest shapes and spins found at each charge, and include the weakly screened energy of charging a sheet in vacuum. Of the band gaps, only the screened hybrid's and G₀W₀'s have that energy too, so a level just beyond another method's edge (a negative depth) can be inside a free sheet's gap. The screened hybrid's depths can be a few tenths of an eV too large, as its gap is mostly wider than G₀W₀'s and lacks spin–orbit coupling. A substrate or a dielectric would narrow the gap, and make donors and acceptors shallower. A carrier spreads over the cell if its mean weight on the outer half of the atoms is over 60% of that on all. A charge that is only such a carrier isn't counted, and a method that doesn't hold a charge has no value for its levels. A defect that is positive at mid-gap acts as a donor, and one that is negative as an acceptor, while a neutral one may still be a deep trap. There two charges are given where a level lies within 0.1 eV, and a neutral defect's spread carrier counts as given up. The screening length is 2π times the in-plane polarisability. One-electron levels are Kohn–Sham eigenvalues above that method's valence band, aligned by the far atoms with no charge correction. They're among the ten bands on either side of the last filled one, less those that spread over the cell. Without spin or spin–orbit coupling each holds two electrons. HSE06's solid reservoirs have r²SCAN+rVV10's cells, which are scaled to its own minimum unless they hold layers, chains or molecules. In a limit that is rich in one of the host's elements, the monolayer sets the other's, and no further compound is considered. A method in which the monolayer is unstable against its elements has no such limits. Heights count from the bent sheet, and nearest atoms are in Å from the defect's middle, with z along the normal. Moments are Hirshfeld's. A small v is a vacancy.", "notes": ["Sn_Si(-2) fits the model of its charge poorly, so its correction is less sure.", "At the charge +2, r²SCAN+rVV10 didn't hold a further hole at the defect.", "In r²SCAN+rVV10 the level to the charge +1 lies well inside the valence band, and isn't listed."], "host_values": {"lattice_constants_Å": {"HSE06": [2.883], "r²SCAN+rVV10": [2.89], "rev-vdW-DF2": [2.903]}, "bonds_in_HSE06_Å": {"Si–N": [1.73, 1.74], "Mo–N": [2.07]}, "band_gap_eV": {"HSE06": 2.28, "screened hybrid": 2.85, "r²SCAN+rVV10": 1.9, "rev-vdW-DF2": 1.77, "r²SCAN+rVV10 with spin–orbit coupling": 1.9, "G₀W₀ from r²SCAN, on HSE06's structure": 2.65}, "valence_band_from_the_vacuum_eV": {"HSE06": -5.79, "screened hybrid": -6.03, "r²SCAN+rVV10": -5.47, "rev-vdW-DF2": -5.58, "r²SCAN+rVV10 with spin–orbit coupling": -5.47}, "static_screening_length_in_r²SCAN+rVV10_Å": 49.4, "formation_energy_eV_per_formula_unit": {"HSE06": -7.01, "r²SCAN+rVV10": -7.9, "rev-vdW-DF2": -7.17}}, "formation_energy_when_neutral_eV": {"from α-Sn and diamond-structure Si": {"HSE06": 4.44, "r²SCAN+rVV10": 4.3, "rev-vdW-DF2": 4.22}}, "charge_with_the_Fermi_level_at_mid_gap": {"HSE06": "0 or -1", "screened hybrid": "0 or -1", "r²SCAN+rVV10": "-1", "rev-vdW-DF2": "-1"}, "charges_stable_within_the_gap": {"HSE06": [0, -1, -2], "screened hybrid": [0, -1, -2]}, "charge_transition_levels": [{"transition": "(0/-1)", "from_the_vacuum_eV": {"HSE06": -4.55, "screened hybrid": -4.68, "r²SCAN+rVV10": -4.75, "rev-vdW-DF2": -5.22, "r²SCAN+rVV10 with spin–orbit coupling": -4.74}, "above_the_valence_band_eV": {"HSE06": 1.24, "screened hybrid": 1.35, "r²SCAN+rVV10": 0.72, "rev-vdW-DF2": 0.36, "r²SCAN+rVV10 with spin–orbit coupling": 0.73}, "below_the_conduction_band_eV": {"HSE06": 1.04, "screened hybrid": 1.5, "r²SCAN+rVV10": 1.18, "rev-vdW-DF2": 1.4, "r²SCAN+rVV10 with spin–orbit coupling": 1.17}}, {"transition": "(-1/-2)", "from_the_vacuum_eV": {"HSE06": -4.05, "screened hybrid": -4.01, "r²SCAN+rVV10": -3.94, "rev-vdW-DF2": -4.07, "r²SCAN+rVV10 with spin–orbit coupling": -3.94}, "above_the_valence_band_eV": {"HSE06": 1.75, "screened hybrid": 2.02, "r²SCAN+rVV10": 1.54, "rev-vdW-DF2": 1.51, "r²SCAN+rVV10 with spin–orbit coupling": 1.54}, "below_the_conduction_band_eV": {"HSE06": 0.53, "screened hybrid": 0.83, "r²SCAN+rVV10": 0.37, "rev-vdW-DF2": 0.25, "r²SCAN+rVV10 with spin–orbit coupling": 0.37}}], "agreement_of_the_methods": "HSE06, r²SCAN+rVV10 and rev-vdW-DF2 agree on the sign of the formation energy from the elements, and span 0.22 eV, or 5% of the largest. HSE06, screened hybrid, r²SCAN+rVV10 and rev-vdW-DF2 agree on its charge at mid-gap, though a level lies close to there. From the vacuum, the 4 functionals' (0/-1) levels span 0.67 eV, or 29% of HSE06's gap. From the vacuum, the 4 functionals' (-1/-2) levels span 0.13 eV, or 6% of HSE06's gap.", "states": [{"charge": 0, "method": "HSE06", "net_spin_μB": 0, "structure": "One Sn lies 0.22 Å outwards from a site of Si, with 4 N at 1.98 (×3) and 2.02 Å and 6 Si at 2.96 Å.", "Bader_charges_e": ["Sn +2.17"], "one_electron_levels_in_the_gap_eV": {"HSE06": [], "r²SCAN+rVV10 with spin–orbit coupling": []}, "nearest_atoms": ["Sn 0.00 0.00 3.22", "N 0.00 0.00 1.19", "N 1.67 -0.96 3.64", "N 0.00 1.93 3.64", "N -1.67 -0.96 3.64", "Si -1.46 2.57 2.99", "Si 1.49 -2.55 2.99", "Si 2.96 -0.02 2.99", "Si 1.46 2.57 2.99", "Si -2.96 -0.02 2.99", "Si -1.49 -2.55 2.99"], "next_states_found": [{"higher_by_eV": {"HSE06": 0.65}, "net_spin_μB": 0, "structure": "One Sn lies 1.87 Å outwards from a site of Si, with 3 N at 2.18 Å. From it, that site's other neighbours are 1 N at 3.76 Å."}]}, {"charge": -1, "method": "HSE06", "net_spin_μB": 1, "structure": "One Sn lies 1.85 Å outwards from a site of Si, with 3 N at 2.17 Å. From it, that site's other neighbours are 1 N at 3.72 Å.", "largest_moments_μB": ["N 0.35", "Mo 0.06", "Mo 0.06", "Mo 0.06"], "Bader_charges_e": ["Sn +1.27"], "one_electron_levels_in_the_gap_eV": {"HSE06": ["0.98: down, empty, 55% on N, 41% on Mo"], "r²SCAN+rVV10 with spin–orbit coupling": ["0.18: filled", "0.51: empty"]}, "charge_correction_eV": 1.13, "nearest_atoms": ["Sn 0.00 0.00 4.84", "N 0.00 0.00 1.12", "N 0.00 1.79 3.60", "N 1.55 -0.90 3.60", "N -1.55 -0.90 3.60", "Si -1.41 2.48 3.00", "Si 1.44 -2.46 3.00", "Si 2.85 -0.02 3.00", "Si 1.41 2.48 3.00", "Si -1.44 -2.46 3.00", "Si -2.85 -0.02 3.00"]}, {"charge": -2, "method": "HSE06", "net_spin_μB": 0, "structure": "One Sn lies 1.83 Å outwards from a site of Si, with 3 N at 2.16 Å. From it, that site's other neighbours are 1 N at 3.65 Å.", "Bader_charges_e": ["Sn +1.23"], "one_electron_levels_in_the_gap_eV": {"HSE06": ["0.51: filled, 49% on N, 46% on Mo"], "r²SCAN+rVV10 with spin–orbit coupling": ["0.51 (×2): filled"]}, "charge_correction_eV": 4.55, "nearest_atoms": ["Sn 0.00 0.00 4.81", "N 0.00 0.00 1.16", "N 0.00 1.81 3.63", "N 1.57 -0.90 3.63", "N -1.57 -0.90 3.63", "Si -1.41 2.48 3.00", "Si 1.44 -2.46 3.00", "Si 2.85 -0.02 3.00", "Si 1.41 2.48 3.00", "Si -1.44 -2.46 3.00", "Si -2.85 -0.02 3.00"]}], "lowest_neutral_shapes_of_the_search": [{"method": "r²SCAN+rVV10, roughly, in the small cell", "above_the_lowest_eV": 0.0, "net_spin_μB": 0, "structure": "One Sn lies 0.22 Å outwards from a site of Si, with 4 N at 1.98 (×3) and 2.03 Å and 6 Si at 2.96 Å."}, {"method": "r²SCAN+rVV10, roughly, in the small cell", "above_the_lowest_eV": 0.31, "net_spin_μB": 0, "structure": "One Sn lies 1.85 Å outwards from a site of Si, with 3 N at 2.18 Å. From it, that site's other neighbours are 1 N at 3.74 Å."}], "run_times": ["r²SCAN+rVV10 single point in our DFT code (112 atoms): 21 s on 4 vCPUs (AMD EPYC).", "r²SCAN+rVV10 rough relaxations of the search, up to eight in turn, in our DFT code, 17 runs (112 atoms): 98 to 1,863 s each on 4 vCPUs (AMD EPYC, Intel Xeon).", "relaxations with a learned potential, and not DFT (112 atoms): 11 s on one shared H100.", "relaxations with the learned potential PET-MAD, and not DFT (112 atoms): 174 s on 16 vCPUs (Intel Xeon).", "r²SCAN+rVV10 single point in our DFT code, 5 runs (252 atoms): 46 to 211 s each on 16 vCPUs (AMD EPYC, Intel Xeon).", "r²SCAN+rVV10 relaxation in our DFT code, 8 runs (252 atoms): 105 to 338 s each on 16 vCPUs (AMD EPYC, Intel Xeon).", "HSE06 single point in our DFT code (252 atoms): 15 s on one H200.", "HSE06 relaxation in our DFT code, 5 runs (252 atoms): 13 to 23 s each on one H200.", "HSE06 search for a lower electronic state in our DFT code, 3 runs (252 atoms): 56 to 66 s each on one H200.", "r²SCAN+rVV10 search for a lower electronic state in our DFT code, 3 runs (252 atoms): 401 to 700 s each on 16 vCPUs (AMD EPYC, Intel Xeon).", "screened hybrid single point in our DFT code (252 atoms): 31 s on one H200.", "screened hybrid single point with a search for a lower electronic state in our DFT code, 2 runs (252 atoms): 5,707 to 6,283 s each on 16 vCPUs (AMD EPYC 9755).", "rev-vdW-DF2 single point in our DFT code (252 atoms): 52 s on 16 vCPUs (AMD EPYC).", "rev-vdW-DF2 relaxation with a search for a lower electronic state in our DFT code, 3 runs (252 atoms): 169 to 338 s each on 16 vCPUs (Intel Xeon, Intel Xeon 6975P-C).", "r²SCAN+rVV10 spin–orbit single point in our DFT code (252 atoms): 25 s on one H200.", "r²SCAN+rVV10 spin–orbit single point with a search for a lower electronic state in our DFT code, 3 runs (252 atoms): 330 to 903 s each on 32 vCPUs (AMD EPYC, Intel Xeon).", "screened hybrid single point with a search for a lower electronic state in our DFT code, in which at least one calculation stopped for want of memory (252 atoms): 3,368 s on 16 vCPUs (AMD EPYC 9755).", "screened hybrid single point with a search for a lower electronic state in our DFT code (252 atoms): 2,558 s on 60 vCPUs (AMD EPYC)."]}